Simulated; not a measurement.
{"formula": "TlCaIO6", "space_group": "P-31c", "property": "spin–orbit splittings at the band edges", "method": {"name": "r²SCAN with spin–orbit coupling", "program": "dft", "known_error": "In our tests on 11 semiconductors with no atom heavier than tellurium, r²SCAN's split-off energies were typically 5% under the measured ones (in Carrier and Wei, arXiv:cond-mat/0403409), while its gaps are usually too narrow, and its spin splittings have had only one test against measurement (Sakano et al., arXiv:1205.3005)."}, "notes": ["The bands, and so the gap, were made self-consistent with spin–orbit coupling, with no atom moved.", "The crystal has an inversion, which with time reversal keeps every level twofold, so no band's spins are split.", "Coordinates of k are in the reciprocal axes of the conventional cell.", "The remaining notes are on the crystal's structure and ground state.", "The gap in r²SCAN is typically 20 to 30% too narrow, by our tests."], "structure": {"cell": {"a": 5.497, "c": 9.611}, "sites": [["Tl", "2c", "1/3", "2/3", 0.25], ["Ca", "2b", 0, 0, 0], ["I", "2d", "2/3", "1/3", 0.25], ["O", "12i", 0.0502, 0.3866, 0.6374]], "relaxed_in": "r²SCAN", "starting_structure": "a calculated one from the Alexandria database"}, "values": {"r²SCAN_gap_without_the_coupling_eV": 2.2, "r²SCAN_gap_with_the_coupling_eV": 2.21, "valence_top_at": "near k = (0.64, −0.32, 0.47)", "conduction_bottom_at": "Γ", "valence_spin_splitting_meV": 0, "valence_spin_splitting_coefficient_α_eV_Å": 0, "conduction_spin_splitting_meV": 0, "conduction_spin_splitting_coefficient_α_eV_Å": 0}, "ground_state": {"method": "r²SCAN", "program": "dft", "energy_above_hull_meV_per_atom": 8, "magnetic_order": "none"}, "notes_on_the_results": {"notes": ["Without the coupling, neither edge is a threefold level that lies clear of the other bands, so no split-off energy is given."]}, "run_times": {"this_property": ["r²SCAN+SOC single point with band energies (18 atoms, 48 k-points, with a search for the band edges over many further k-points): 20 s on 16 vCPUs (Intel Xeon)."]}}